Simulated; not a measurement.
{"formula": "Zr4BiAs2P", "space_group": "P-6m2", "property": "relaxed structure and formation energy", "method": {"name": "r²SCAN", "program": "dft", "known_error": "On compounds other than oxides and halides in our tests, it missed measured formation enthalpies by 0.06 eV per atom and volumes by 1.6% on average. Its competing phases and elements may have used any of our builds. Put on one zero, their energies agreed within 0.13 meV per atom in nine of ten, but about one magnetic run in fifty ended in another state."}, "notes": ["A learned potential took the relaxation's first steps, and DFT finished it. No distortion of lower symmetry was looked for, except any that an order of spins or orbitals brings, so the crystal may be unstable against one.", "The values with spin–orbit coupling rest on a further run, with no atom moved. All the others leave it out.", "The hull is built from a list of measured and predicted phases of these elements, in the same method. Most of those were relaxed by a learned potential and then loosely by DFT, which in a few left the potential's cell as it was.", "In our tests the cohesive energies of 22 transition metals missed by 0.4 eV per atom on average, and a compound carries its elements' errors in proportion.", "Without spin–orbit coupling, which lowers free atoms of Tl, Pb, Bi and Po, the cohesive energy is too high.", "The states at the Fermi level are averaged over about 0.1 eV.", "A label such as Zr1 counts that element's sites, in the structure's order.", "Our list of phases has no other structure of this formula, so none was compared."], "values": {"formation_energy_eV_per_atom": -1.161, "energy_above_hull_meV_per_atom": 73, "cohesive_energy_eV_per_atom": 5.43, "band_gap_eV": 0.0, "states_at_fermi_level_per_eV_per_atom": 0.26, "unenhanced_sommerfeld_coefficient_mJ_per_K2_per_mol_of_atoms": 0.62, "density_g_per_cm3": 7.33, "volume_Å3_per_atom": 21.37, "magnetic_order": "none", "formation_energy_with_spin_orbit_eV_per_atom": -1.155, "band_gap_with_spin_orbit_eV": 0.0, "states_at_fermi_level_with_spin_orbit_per_eV_per_atom": 0.26, "dimensions_of_bonding": 3, "is_polar": false, "nearest_neighbours_Å": {"Zr–As": 2.66, "Zr–P": 2.76, "Zr–Bi": 3.02}, "neighbours": {"Zr1": "3 As at 2.69 Å, 3 P at 2.76 Å and 4 Zr (1 at 3.27 and 3 at 3.71 Å) [ZrAs₃P₃ octahedron]", "Zr2": "3 As at 2.66 Å, 3 Bi at 3.02 Å and 3 Zr at 3.71 Å", "Bi": "6 Zr at 3.02 Å [trigonal prism]", "As": "6 Zr (3 at 2.66 and 3 at 2.69 Å)", "P": "6 Zr at 2.76 Å"}, "shortest_distances_of_other_pairs_Å": {"Bi–Bi": 3.85}, "lowest_mixture_of_other_formulas": [{"formula": "Zr2BiAs", "space_group": "P6_3/mmc", "share_of_atoms": 0.5, "formation_energy_eV_per_atom": -0.968, "structure_is_from": "OQMD"}, {"formula": "Zr2AsP", "space_group": "P6_3/mmc", "share_of_atoms": 0.5, "formation_energy_eV_per_atom": -1.499, "structure_is_by_analogy": true}], "energy_above_that_mixture_meV_per_atom": 73}, "structure": {"cell": {"a": 3.855, "c": 13.286}, "sites": [["Zr", "2g", 0, 0, 0.377], ["Zr", "2h", "1/3", "2/3", 0.1537], ["Bi", "1a", 0, 0, 0], ["As", "2i", "2/3", "1/3", 0.2633], ["P", "1d", "1/3", "2/3", 0.5]], "relaxed_in": "r²SCAN", "before_relaxation": {"source": "a calculated one from the Open Quantum Materials Database", "space_group": "P-6m2", "cell": {"a": 3.856, "c": 13.385}, "sites": [["Zr", "2g", 0, 0, 0.3776], ["Zr", "2h", "1/3", "2/3", 0.1544], ["Bi", "1a", 0, 0, 0], ["As", "2i", "2/3", "1/3", 0.2637], ["P", "1d", "1/3", "2/3", 0.5]]}}, "notes_on_the_results": {"notes": ["Through its 3 As and 3 P, Zr1 shares a face with 1 Zr, edges with 9 Zr, and corners with 9 Zr (Zr–P/As–Zr 132 to 179°). Through its 3 As, Zr2 shares edges with 3 Zr, and corners with 9 Zr (Zr–As–Zr 93 to 179°). That count leaves out Bi.", "The formation energy is relative to ω-Zr (lower in r²SCAN than its usual form), rhombohedral Bi, black As (not its usual form) and black P (measured enthalpies usually start from red P or else from white P, which lies higher).", "No lower state came from starting with parallel spins.", "Its electrons could fill whole bands, but these overlap the next by at least 0.87 eV."]}, "run_times": {"relaxation_and_ground_state": ["The learned potential PET-MAD, first guess at the structure, which DFT may not use (8 atoms): 16 s on 4 vCPUs (AMD EPYC).", "r²SCAN single point, 5 runs (8 atoms): from 7 s (243 k-points, spin-polarised, light settings) to 19 s (676 k-points) on 4 vCPUs (AMD EPYC), summing to 54 s.", "r²SCAN relaxation (8 atoms, 300 k-points, 5 steps): 11 s on 4 vCPUs (AMD EPYC).", "r²SCAN single point with band energies (8 atoms, 300 k-points, bands at 123 k-points): 23 s on 4 vCPUs (AMD EPYC).", "r²SCAN single point with density of states (8 atoms, 192 k-points, 1,536-point k-mesh for the density of states): 20 s on 4 vCPUs (AMD EPYC).", "r²SCAN+SOC single point with density of states (8 atoms, 192 k-points, 1,536-point k-mesh for the density of states): 23 s on 16 vCPUs (AMD EPYC).", "Together these used 14 vCPU-minutes."]}}